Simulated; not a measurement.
{"formula": "Pu3Br7Cl", "space_group": "P3m1", "property": "electric field gradients and quadrupole couplings", "method": {"name": "r²SCAN+rVV10", "program": "dft", "known_error": "In our tests on 74 crystals, none a known magnet or with a U, 83 quadrupole couplings lay typically 10% from the measured ones, but small ones can be far off, and in four salts with nearly degenerate d orbitals Fe's Mössbauer splittings were mostly 1.6 to 3 times too large."}, "notes": ["The gradients are for atoms at rest. Vzz is the tensor's principal value of largest size. A coupling is the size of eQVzz/h, for the isotope's tabulated quadrupole moment Q (Stone, IAEA, INDC(NDS)-0833, 2021). A site's number counts its element's sites in the structure's order.", "Spin–orbit coupling is left out, which can move the gradients at and beside Pu. In our tests it moved some heavy elements' by next to nothing, and Bi's in Bi₂Se₃ by over half.", "The remaining notes are on the crystal's structure and ground state.", "A partly filled 5f shell has several states in r²SCAN, and a calculation can end in one that is up to 0.1 eV per atom above the lowest, with another gap and another ranking of the magnetic orders. In our tests, r²SCAN's volumes for metals with moments on plutonium ran from 6% too small to 10% too large. In our tests, r²SCAN put plutonium's dihalides, Pu₂Cl₅ and Pu₂Br₅ 50 to 150 meV per atom below mixtures of the metal and the trihalide. That is doubtful, since a study of the phase diagram of Pu and PuCl₃ found no lower chloride (Los Alamos report LADC-5728).", "The ground state's moments on plutonium are the spins alone, without the orbital moments that spin–orbit coupling brings. The real moments on plutonium, and their order, may be quite different, and in many such metals they vanish.", "Without a U, r²SCAN+rVV10 can turn an insulating oxide or halide with moments into a metal.", "r²SCAN+rVV10 can give a metal moments that are too large, or that the real one lacks, and can choose the wrong order."], "caution": "Some of these results are doubtful; see the notes after them.", "structure": {"cell": {"a": 8.574, "c": 6.144}, "sites": [["Pu", "3d", 0.1681, 0.8319, 0], ["Br", "1a", 0, 0, 0.2626], ["Br", "3d", 0.4934, 0.5066, 0.2597], ["Br", "3d", 0.8372, 0.1628, 0.7511], ["Cl", "1b", "1/3", "2/3", 0.7692]], "relaxed_in": "r²SCAN+rVV10", "starting_structure": "a calculated one from the Alexandria database"}, "values": {"sites": {"Pu": {"Vzz_1e21_V_per_m2": null}, "Br1": {"Vzz_1e21_V_per_m2": null}, "Br2": {"Vzz_1e21_V_per_m2": -10.8, "asymmetry": 0.2, "isotope": "79Br", "quadrupole_coupling_size_MHz": 80.3, "highest_NQR_line_MHz": 40.4}, "Br3": {"Vzz_1e21_V_per_m2": -10.5, "asymmetry": 0.33, "isotope": "79Br", "quadrupole_coupling_size_MHz": 78.0, "highest_NQR_line_MHz": 39.7}, "Cl": {"Vzz_1e21_V_per_m2": -2.0, "asymmetry": 0.1, "Vzz_axis": "along c", "isotope": "35Cl", "quadrupole_coupling_size_MHz": 3.96, "highest_NQR_line_MHz": 1.98}}}, "ground_state": {"method": "r²SCAN+rVV10", "program": "dft", "energy_above_hull_meV_per_atom": 67, "magnetic_order": "ferromagnetic", "kind_of_order_is_decided_in_this_method": false}, "notes_on_the_results": {"notes": ["In 10²¹ V/m², Vzz comes out as −21.1 (asymmetry 0.33) at Pu. That isn't given as a value, since the f shell may be partly filled, and this calculation can't be relied on for which of its orbitals are filled.", "In 10²¹ V/m², Vzz comes out as −2.39 (asymmetry 0.20) at Br1. That isn't given as a value, since it changes much with the k-points.", "At Cl, a coarser mesh of k-points changes the gradient by 22%.", "By Löwdin's projections, Cl's p orbital along the axis of Vzz holds 1.79 electrons, and the two across it 1.76 each on average. These counts move charge from anions to cations, so they compare only between sites with like neighbours, and to about 0.03 electron. In our tests an imbalance of under 0.2 electron followed the gradient poorly.", "At Br2 and Br3, a coarser mesh of k-points may change the gradient by up to a quarter, or by 0.04 × 10²¹ V/m² where it is small.", "The gradients are those of the magnetic state, whose order, uneven filling of the orbitals or slight distortion can give a site a gradient or an asymmetry that the structure's symmetry forbids. Where it makes a site's atoms differ, the largest is given. Vzz runs from −2.00 to −1.74 at Cl, from −21.1 to +15.7 at Pu, from −2.39 to −1.86 at Br1, from −10.8 to −8.8 at Br2 and from −10.5 to −8.6 at Br3. An NQR line leaves out the hyperfine field of that order, which would split it.", "The remaining notes are on the crystal's structure and ground state.", "The magnetic order is undecided, since an order that lay near or below parallel spins in rougher runs has no final run on this structure.", "A distortion to a lower symmetry strains the crystal by up to 0.5% and shifts atoms by up to 0.03 Å, which is averaged out in the structure that is given.", "The ground state's Fermi level lies about 0.1 eV above a gap of about 0.4 eV, with 1 electron between them for every 11 atoms. DFT can miss strong correlation in the 5f bands of plutonium, so the real states at the Fermi level may be quite different."]}, "run_times": {"this_property": ["r²SCAN+rVV10 single point with electric field gradients (22 atoms, 288 k-points, spin-polarised): 60 min on 16 vCPUs (Intel Xeon).", "r²SCAN+rVV10 single point with electric field gradients (22 atoms, 135 k-points, spin-polarised): 12 min on 32 vCPUs (AMD EPYC).", "r²SCAN+rVV10 single point with electric field gradients, with its SCF unconverged (22 atoms, 135 k-points, spin-polarised): 29 min on 16 vCPUs (Intel Xeon).", "r²SCAN+rVV10 single point (22 atoms, 144 k-points, spin-polarised): 27 min on 32 vCPUs (Intel Xeon).", "Together these used 44 vCPU-hours."]}}